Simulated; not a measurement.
{"material": "amorphous Si₇₇Ge₂₃ oxide", "family": "silicate glasses and oxynitrides", "design": {"base": "Si", "second": "Ge", "second_percent": 23, "third": null, "third_percent": 0, "fourth": null, "fourth_percent": 0, "nitrogen": 0}, "nominal_atomic_percent": {"Ge": 7.67, "O": 66.67, "Si": 25.67}, "method": "One cell of this glass, which learned potentials quenched from the melt and DFT then relaxed. One cell's values scatter about the glass's. Springs kept the hot anions from pairing. So fast a quench leaves more disorder than a real glass has, and the composition may really crystallise or unmix. VASP then calculated the cells in r²SCAN+rVV10 at one k-point, without spin. A cell counts as relaxed if no force is over 0.15 eV/Å. A learned potential proposes how the ions follow a strain or a field, and directions in which it slides are pinned. That can leave one cell's modulus a fifth too high. The moduli are Voigt's averages, an upper bound. Neighbours are counted within 1.32 times the cation's usual distance to its three nearest anions, and their means are over the cations. The mean bond length averages each kind of bond's median. The formation energy is from the elements' crystals and molecules, whose runs had their own cutoff and k-meshes, with no correction. The electrons' responses are plain r²SCAN's. The spectrum is of independent electrons on a finer mesh, with the empty bands raised by HSE06's shift. Tauc's line is fitted where α is 30,000 to 100,000 per cm, and no gap is given where it ends well below the cells' lowest transitions. The index is at 633 nm, from ε∞ in a finite field, with that spectrum's dispersion.", "check_against_measurements": {"summary": "Against measurements on dense films and bulk glasses of oxides and oxynitrides, this method's mean error, and its root-mean-square error in a change, were: density 1% low and 5% (45 cases); Young's modulus 18% low and 21% (29 cases); index 1% high and 3% (34 cases); dielectric constant κ 3% low and 37% (76 cases); Tauc gap 13% low and 23% (31 cases, and 1 with no value). Over amorphous materials of all sorts, they were 1% high and 2% for 50 bond lengths, and 1% high and 13% for 53 coordination numbers. No formation energy or thermal conductivity was compared.", "properties": {"density": {"bar": "met", "least_change_taken_as_resolved": "12%"}, "Young's modulus": {"bar": "missed, with an error in a change of 21% (23% among films), against a bar of 11% and 64% for predicting no change", "least_change_taken_as_resolved": "26%"}, "refractive index": {"bar": "missed, with an error in a change of 4.1% among films, against a bar of 3.5% and 19% for predicting no change", "least_change_taken_as_resolved": "7%"}, "dielectric constant κ": {"bar": "missed, with an error in a change of 37% (45% among films), against a bar of 15% and 90% for predicting no change", "least_change_taken_as_resolved": "57%"}, "Tauc gap": {"bar": "missed, with an error in a change of 23%, against a bar of 9% and 39% for predicting no change", "least_change_taken_as_resolved": "26%"}, "mean bond length": {"bar": "missed, with an error in a change of 2.7% among films, against a bar of 2% and 22% for predicting no change", "least_change_taken_as_resolved": "4%"}, "mean coordination number": {"bar": "missed, with an error in a change of 13% (15% among films), against a bar of 10% and 69% for predicting no change", "least_change_taken_as_resolved": "17%"}}}, "atoms_in_the_cell": {"Ge": 8, "O": 68, "Si": 26}, "density_g_per_cm3": 2.497, "youngs_modulus_gpa": 62.922, "mean_coordination": 4.0, "mean_bond_length_angstrom": 1.65, "formation_energy_ev_per_atom": -2.665, "static_dielectric_constant": 3.955, "refractive_index": 1.481, "tauc_gap_ev": 6.57, "bulk_modulus_gpa": 37.08, "shear_modulus_gpa": 25.848, "electronic_dielectric_constant": 2.169, "hse06_gap_between_levels_at_gamma_ev": 6.285, "failures": [], "structure_from_the_learned_potential": {"cubic_cell_side_angstrom": 11.696, "positions_angstrom": {"Ge": [[5.417, 9.367, 6.645], [6.125, 1.344, 4.223], [0.063, 5.74, 3.311], [2.457, 10.417, 2.291], [3.667, 6.223, 10.149], [5.176, 0.081, 1.663], [10.341, 1.014, 1.892], [11.334, 9.968, 0.525]], "O": [[6.44, 5.709, 1.105], [5.249, 1.458, 2.718], [4.84, 7.759, 6.862], [0.049, 3.604, 5.785], [3.794, 6.775, 1.775], [1.901, 2.138, 3.879], [0.601, 11.6, 8.348], [0.929, 1.251, 10.668], [5.774, 7.779, 2.944], [7.263, 11.694, 4.428], [7.022, 8.887, 10.246], [4.068, 5.621, 8.596], [3.018, 4.303, 2.691], [4.241, 5.115, 11.386], [8.3, 4.133, 2.122], [7.821, 11.468, 9.204], [0.623, 0.632, 5.736], [5.206, 2.147, 10.013], [4.787, 1.02, 5.29], [1.675, 6.439, 3.454], [10.185, 0.54, 9.955], [10.669, 5.657, 4.671], [1.977, 4.726, 7.176], [8.755, 1.55, 2.372], [4.198, 10.523, 6.982], [6.622, 6.804, 5.216], [6.135, 3.274, 0.367], [9.728, 3.22, 4.105], [10.927, 6.713, 2.162], [6.698, 6.027, 7.666], [1.937, 11.205, 3.75], [8.899, 6.296, 0.605], [1.007, 2.329, 7.829], [7.858, 1.909, 10.594], [10.201, 11.133, 1.176], [5.091, 8.838, 0.593], [6.065, 10.486, 2.464], [0.386, 4.063, 2.846], [4.553, 5.247, 6.191], [6.52, 3.475, 8.185], [11.24, 6.196, 11.221], [1.754, 2.43, 1.261], [4.417, 7.786, 10.083], [9.26, 4.132, 6.468], [0.204, 10.4, 10.631], [6.052, 0.556, 0.247], [1.072, 9.719, 1.497], [10.378, 8.535, 0.383], [7.138, 2.761, 4.166], [10.906, 2.194, 0.728], [5.253, 10.342, 9.858], [3.964, 3.163, 7.81], [1.929, 6.174, 10.157], [8.663, 4.75, 8.932], [3.505, 11.416, 1.277], [3.506, 9.123, 2.757], [5.442, 1.035, 7.735], [6.801, 9.699, 7.658], [9.173, 2.207, 8.34], [11.374, 0.838, 3.28], [5.608, 9.7, 4.952], [2.833, 0.83, 7.034], [11.126, 4.24, 8.249], [0.755, 3.862, 10.975], [8.05, 6.517, 3.083], [7.804, 9.0, 3.94], [1.626, 5.669, 0.98], [6.503, 5.22, 10.218]], "Si": [[3.585, 4.681, 7.394], [7.071, 7.527, 3.844], [0.056, 0.125, 9.868], [7.07, 4.902, 8.751], [0.671, 2.437, 0.044], [6.801, 10.199, 9.211], [5.41, 8.907, 10.701], [6.738, 10.237, 3.932], [5.821, 4.8, 11.622], [10.375, 6.948, 0.665], [8.443, 2.93, 3.186], [2.61, 5.824, 2.247], [10.322, 4.166, 5.249], [1.788, 3.224, 2.687], [8.75, 1.103, 9.492], [9.569, 3.778, 8.031], [0.96, 5.447, 11.236], [0.658, 3.78, 7.278], [4.331, 0.41, 6.726], [6.332, 1.94, 11.165], [1.024, 0.789, 4.169], [5.283, 2.473, 8.442], [5.677, 6.42, 6.475], [1.254, 0.869, 7.215], [7.936, 5.655, 1.729], [4.568, 8.176, 1.993]]}}, "structure_relaxed_by_dft": {"cubic_cell_side_angstrom": 11.685, "positions_angstrom": {"Ge": [[5.408, 9.357, 6.637], [6.113, 1.345, 4.214], [0.055, 5.733, 3.296], [2.451, 10.404, 2.301], [3.666, 6.21, 10.138], [5.167, 0.072, 1.654], [10.331, 1.028, 1.887], [11.318, 9.952, 0.526]], "O": [[6.412, 5.694, 1.115], [5.242, 1.457, 2.703], [4.831, 7.75, 6.868], [0.047, 3.605, 5.779], [3.784, 6.78, 1.759], [1.912, 2.142, 3.888], [0.597, 11.591, 8.347], [0.934, 1.238, 10.675], [5.773, 7.766, 2.946], [7.254, 0.003, 4.437], [7.031, 8.885, 10.243], [4.078, 5.59, 8.595], [3.018, 4.309, 2.687], [4.217, 5.089, 11.38], [8.3, 4.126, 2.102], [7.819, 11.463, 9.2], [0.617, 0.644, 5.736], [5.205, 2.142, 9.992], [4.765, 1.028, 5.274], [1.664, 6.443, 3.443], [10.181, 0.538, 9.967], [10.649, 5.654, 4.661], [1.984, 4.725, 7.16], [8.734, 1.545, 2.366], [4.186, 10.512, 6.969], [6.63, 6.812, 5.225], [6.107, 3.25, 0.383], [9.71, 3.216, 4.1], [10.897, 6.691, 2.143], [6.692, 6.023, 7.673], [1.934, 11.198, 3.757], [8.864, 6.294, 0.585], [1.005, 2.335, 7.828], [7.851, 1.913, 10.59], [10.196, 11.132, 1.169], [5.09, 8.844, 0.597], [6.066, 10.476, 2.463], [0.384, 4.052, 2.842], [4.558, 5.244, 6.176], [6.532, 3.465, 8.171], [11.217, 6.184, 11.196], [1.759, 2.419, 1.264], [4.44, 7.761, 10.083], [9.251, 4.129, 6.471], [0.209, 10.376, 10.622], [6.051, 0.534, 0.234], [1.07, 9.703, 1.498], [10.349, 8.527, 0.382], [7.119, 2.771, 4.152], [10.893, 2.215, 0.727], [5.249, 10.33, 9.841], [3.972, 3.151, 7.781], [1.928, 6.183, 10.142], [8.662, 4.756, 8.939], [3.49, 11.401, 1.274], [3.512, 9.118, 2.774], [5.454, 1.026, 7.709], [6.795, 9.699, 7.648], [9.182, 2.213, 8.348], [11.368, 0.856, 3.273], [5.605, 9.682, 4.946], [2.829, 0.831, 7.039], [11.124, 4.256, 8.244], [0.767, 3.857, 10.951], [8.042, 6.5, 3.079], [7.808, 8.994, 3.935], [1.614, 5.669, 0.972], [6.483, 5.191, 10.219]], "Si": [[3.591, 4.671, 7.376], [7.075, 7.521, 3.843], [0.062, 0.117, 9.868], [7.067, 4.893, 8.753], [0.678, 2.439, 0.046], [6.803, 10.193, 9.203], [5.417, 8.9, 10.694], [6.739, 10.23, 3.932], [5.796, 4.777, 11.625], [10.345, 6.936, 0.646], [8.427, 2.93, 3.176], [2.603, 5.828, 2.236], [10.305, 4.164, 5.243], [1.795, 3.221, 2.688], [8.752, 1.106, 9.494], [9.568, 3.784, 8.035], [0.955, 5.446, 11.212], [0.662, 3.786, 7.27], [4.322, 0.411, 6.712], [6.32, 1.929, 11.156], [1.025, 0.798, 4.17], [5.29, 2.463, 8.419], [5.677, 6.417, 6.475], [1.25, 0.872, 7.215], [7.918, 5.646, 1.72], [4.569, 8.174, 1.996]]}}, "run_times": ["melt and quench on the learned potential PET-MAD-S 1.6 (with VASP's single points, to correct its pressure), 6 runs (99 to 102 atoms): 7,265 to 12,249 s each on 4 vCPUs (AMD EPYC).", "r²SCAN+rVV10 relaxation in VASP, 6 runs (99 to 102 atoms): 469 to 1,661 s each on 16 vCPUs (AMD EPYC, Intel Xeon).", "r²SCAN response to a field in VASP, 4 runs (99 to 102 atoms): 1,469 to 5,940 s each on 16 vCPUs (AMD EPYC, Intel Xeon).", "r²SCAN response to a field in VASP (again, by damped steps, as the Born charges had missed their sum rule), 2 runs (102 atoms): 2,404 to 3,874 s each on 16 vCPUs (AMD EPYC).", "r²SCAN+rVV10 force constants in VASP, 4 runs (99 to 102 atoms): 943 to 1,497 s each on 16 vCPUs (AMD EPYC, Intel Xeon).", "r²SCAN+rVV10 elastic constants in VASP, 6 runs (99 to 102 atoms): 1,738 to 3,007 s each on 16 vCPUs (AMD EPYC, Intel Xeon).", "HSE06 levels in VASP, 4 runs (99 to 102 atoms): 208 to 281 s each on 16 vCPUs (AMD EPYC, Intel Xeon).", "r²SCAN optical spectrum in VASP, 4 runs (99 to 102 atoms): 490 to 808 s each on 16 vCPUs (AMD EPYC, Intel Xeon)."]}